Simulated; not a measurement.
{"film": "amorphous InGaZnO₄ of low density (4.75 g/cm³)", "defect": "one added H", "series": "Added H atoms in amorphous InGaZnO₄ of low density (4.75 g/cm³), from site to site", "method": "Plane-wave PAW DFT in our DFT code, at the one k-point (¼, ¼, ¼) and at the film's own fixed lattice. r²SCAN found the structures, with the middle of a smooth cutoff at 330 eV in the searches and then at 540 eV. HSE06, DD-PBE0 and HISS are single points at those structures, at 510 eV. DD-PBE0 has 1/ε∞ = 0.337 of exact exchange, by the film's calculated ε∞, and HISS is a double range-separated hybrid. An even number of electrons was relaxed without spin, and then tested for a lower magnetic state in r²SCAN, but in the hybrids only at saddles with a narrow gap. \"HSE06, relaxed\" is no single point, but has each structure converged again in HSE06. At each charge DFT relaxed starting structures about the site, and for a full shell that stayed there a learned potential proposed more. The lowest form at the site was taken, which needn't be the lowest in the cell. Where hops were searched, it then settled, step by step, into any lower minimum that it reaches with its electrons kept, either over less than 0.2 eV or, if that minimum is no hop away, by a way no higher than its lowest hop. Values are for the settled form unless they say otherwise. H was searched throughout one sphere, of radius 3.5 Å about an O, so its forms lie at different places. At +1 it's a hydroxyl. At −1 it was searched as H⁻ on metal, and separately as a hydroxyl beside two electrons that metals trap within 4.2 Å of the H, and a level takes the lower of those in each method unless it says otherwise. That second search mostly began by drawing two metals together as the O between them made way. It had no learned potential, hops or settling, so how fast its form arises is unknown, and charge 0 wasn't started from it. A formation energy has the Fermi level at the conduction edge, counts O from ½O₂ and H from ½H₂ at rest, and has Kumagai and Oba's correction for a charge's images. A level (q/q′) is the Fermi level at which those charges tie. Levels are counted from the same method's conduction edge in the perfect cell, with its atoms at rest, so a negative one is in the gap and a positive one in the band. That edge is at Γ, from a 2×2×2 mesh. Electrons that spread over more than a quarter of the atoms are the band's, and give no value. Atoms' shares and charges, lengths and harmonic wavenumbers are r²SCAN's. A free energy adds the ideal gas and three modes for each atom that comes or goes, and no other change in the film's vibrations or edges. To see whether the glass itself had relaxed, each full shell's form was undone, with any missing O put back in the best of up to 25 holes. A form one hop away wasn't, and may include such a gain. It's the end of one of the lowest few hops, and others may end lower. In, Ga and Zn count as bonded to O within 2.65, 2.35 and 2.5 Å, and to H within 2.45, 2.2 and 2.25. A bond to O is broken or made if it passes that by 0.15 Å on both sides. Coordinates are in Å from the O, the vacant site, the H or the middle of two H.", "film's_making": "The film is modelled by 8 cubic, periodic and stoichiometric cells of 168 atoms, with no surface and no hydrogen of their own. A learned potential cooled each from a melt, at 10 K/ps from 1,900 to 700 K, in a swollen box that it then released, which left it less dense, with wider voids. r²SCAN relaxed the cells to zero pressure, though a cube keeps a shear stress of about 1 GPa, and aged them: it put a vacancy (neutral, and +2) or a proton at each O, or a hydride beside each metal atom, relaxed, undid that and relaxed again, and kept any form that was over 0.04 eV lower with no O–O or metal–metal bond. A wider search can still find lower ones. A sputtered or ALD film isn't made so, and its structure may differ.", "known_errors": "At 34 sites r²SCAN's search was repeated with twice the effort and another seed. Of their 60 forms, 49 kept their energy within 0.05 eV. Seven came out lower, by up to 0.4 eV (about 30% of r²SCAN's gap), and four higher, by up to 0.75. Forms in five compositions were relaxed again in cells eight times as large, in r²SCAN at the lower cutoff and with no new search. Some bare vacancies then gave their electrons to the band, and fell by 0.4 to 1.5 eV (30% of r²SCAN's gap or more), so the small cell can hold forms that a film wouldn't. They were all three neutral ones whose filled level lay within 0.3 eV of the conduction edge, three of 13 from there to 0.7, and seven of nine at +1 within 0.6, but none of 13 deeper forms. With electrons kept at the defect, 39 levels moved by 0.05 eV (root mean square; 4% of that gap), and 81 formation energies by 0.06, but 20 others, in which more than five atoms move over 0.5 Å, by 0.18 (15%). At the same structures, 16 r²SCAN levels differed in VASP by 0.04 eV, and 40 formation energies by 0.07 (root mean squares; 3 and 5% of the gap). From each method's conduction edge, 29 levels lay on average 0.57 eV higher in r²SCAN than in the RPA with G₀W₀'s edge, and 0.40 higher in HSE06 (19 and 14% of G₀W₀'s gap). DD-PBE0's and HISS's differed from the RPA's by 2 and 5% of it (root mean squares), though their gaps are 17% wider. Those tests were made before the hydroxyl was searched at −1. With about twice the starts its energy stayed within 0.05 eV at 17 of 24 sites, fell at six, by up to 0.3 eV (about 25% of r²SCAN's gap), and rose at one, by 0.4. A site then also starts from the whole cell's other minima, which lowered about one in eight, by a median of 0.3 eV and up to 1.2. Others may be missed by as much. In cells eight times as large, 20 forms with two electrons trapped beside one H were relaxed again too. Five of the nine whose filled level lay over r²SCAN's conduction edge or within 0.3 eV of it gave them to the band, but none of 11 deeper ones. With their electrons kept, their levels moved by 0.05 eV (root mean square; 3% of r²SCAN's gap). With the hydroxyl, 13 r²SCAN levels differed in VASP by 0.02 eV (2% of the gap), and 11 lay on average 0.57 eV over the RPA's, HSE06's 0.36 over, DD-PBE0's 0.04 under and HISS's 0.06 over (19, 12, 1 and 2% of G₀W₀'s gap). The correction for images puts its whole charge at the H, which by a model of two point charges lowers its level by about 0.02 eV.", "lab_check": "We found no measured thermodynamic level or formation energy of this defect in an amorphous film, so those and their trends with composition are unchecked. r²SCAN and HSE06 make H a shallow donor in crystalline ZnO, In₂O₃ and β-Ga₂O₃, as H or muonium is observed to be, while DD-PBE0 and HISS put its (+1/−1) level 0.3 eV under β-Ga₂O₃'s conduction edge. In dense amorphous InGaZnO₄ each method makes the lowest H⁺ stabler than the lowest H⁻ up to the conduction edge, in all eight cells, and in HSE06 no neutral atom was stable at any of 58 sites, as measured carriers and muons imply. A hydroxyl beside two trapped electrons, which was searched after that check, is stabler than the cell's lowest H⁺ at the edge in one of them in DD-PBE0 and HISS, and in none in r²SCAN or HSE06. With no bar set, H⁻'s filled level there (at the 50 or so sites where it stood out from the valence band) was on average 27% shallower in HSE06 than a measured state that grows with H but may be OH's, and 3 to 6% deeper in HISS and DD-PBE0. Five of hydrogen's harmonic wavenumbers in crystalline ZnO and In₂O₃ were 5.3% from measured ones in r²SCAN (root mean square, with the stretches' anharmonicity taken out), which just misses our bar of 5%. HSE06's gap of amorphous InGaZnO₄ is 21% under measured ones, and DD-PBE0's and HISS's are 8 to 9% over.", "cell": {"atoms": "In24 Ga24 Zn24 O96", "side_Å": 13.84, "film's_density_g/cm³": 4.75}, "site": "cell 6, site 102, an O that was chosen at random, apart from its cell's others", "cell's_gap_eV": {"r²SCAN": 1.45, "HSE06": 2.57, "DD-PBE0": 4.1, "HISS": 3.4, "HSE06, relaxed": 2.64}, "calculated_static_permittivity_in_the_correction": 8.0, "charges": [{"charge": "+1", "starting_structures": "51, of which 13 went to another place or bonding", "hydrogen_is": "a hydroxyl", "hydrogen": [{"nearest_O_Å": 0.965, "next_O_Å": 2.89, "between_those_O_Å": 3.05, "nearest_O's_metals": "In at 2.13 Å (5 O), In at 2.14 Å (6 O)", "Bader_charge_e": 0.59}], "from_the_chosen_site_Å": 3.65, "film's_change": {"furthest_move": "Zn by 1.56 Å", "move_over_0.5_Å": "1 Zn", "bonds_broken": "1 Zn–O", "bonds_made": "2 Zn–O"}, "atoms_within_3.5_Å_xyz": "H 0.00 0.00 0.00; O 0.73 0.39 -0.50; In 2.05 1.45 0.79; In 0.15 1.78 -2.02; O -1.79 2.03 -1.02; Zn -2.53 0.00 -1.62; O 1.07 1.23 2.63; O -3.33 -0.59 -0.12", "H's_wavenumbers_cm⁻¹": [3779, 862, 501], "formation_energy_eV": {"r²SCAN": -0.74, "HSE06": -0.53, "DD-PBE0": 0.05, "HISS": -0.25, "HSE06, relaxed": -0.51}, "of_which_the_images'_correction_in_r²SCAN_eV": 0.16}, {"charge": "0", "searched_without": "any start from the hydroxyl beside trapped electrons, which with one electron may be a form too, and the lowest", "starting_structures": "2, of which 1 trapped their charge elsewhere in the film and 1 gave electrons to the conduction band", "no_form": "r²SCAN found none here, and the hybrids weren't tried."}, {"charge": "−1", "searched_as": "H⁻ on metal", "starting_structures": "45, of which 10 went to another place or bonding and 8 gave electrons to the conduction band", "hydrogen_is": "H on metal", "hydrogen": [{"nearest_O_Å": 2.735, "its_metals": "Ga at 1.55 Å (3 O)", "Bader_charge_e": -0.39}], "from_the_chosen_site_Å": 2.48, "film's_change": {"furthest_move": "O by 2.15 Å", "move_over_0.5_Å": "7 O, 2 In and 1 Ga", "bonds_broken": "3 Ga–O", "bonds_made": "1 In–O, 1 Ga–O and 1 Zn–O"}, "atoms_within_3.5_Å_xyz": "H 0.00 0.00 0.00; Ga 0.24 -1.53 -0.11; O -2.71 0.10 0.35; O 1.61 1.35 -1.85; O -1.24 -2.44 0.65; O 1.77 -2.02 0.89; O -0.12 2.42 1.46; In 1.18 2.66 -0.11; O 0.69 -2.24 -1.73; Zn -1.98 -0.98 1.93; O 2.65 1.19 0.55; In -2.13 2.03 0.96; Zn 0.24 0.70 -3.01; Ga -2.80 -0.15 -1.43; O -1.51 -0.23 -2.81; Zn 0.02 1.22 3.05; O -1.98 2.41 -1.13; Ga 3.16 0.73 -1.17", "H's_wavenumbers_cm⁻¹": [1958, 679, 555], "formation_energy_eV": {"r²SCAN": 0.94, "HSE06": 0.73, "DD-PBE0": 0.1, "HISS": 0.36}, "of_which_the_images'_correction_in_r²SCAN_eV": 0.15}, {"charge": "−1", "searched_as": "a hydroxyl beside two trapped electrons", "starting_structures": "100, of which 16 went to another place or bonding, 43 gave electrons to the conduction band and 2 trapped their charge elsewhere in the film. The structure given was relaxed from a minimum of another search in this cell", "hydrogen_is": "a hydroxyl", "hydrogen": [{"nearest_O_Å": 0.991, "next_O_Å": 1.74, "between_those_O_Å": 2.72, "nearest_O's_metals": "Zn at 1.97 Å (4 O), In at 2.33 Å (5 O), In at 2.52 Å (3 O)", "Bader_charge_e": 0.58}], "trapped_electrons": {"of_the_highest_filled_level": "In with 3 O has 51% (and gains 1.05 e)"}, "from_the_chosen_site_Å": 1.78, "film's_change": {"furthest_move": "O by 2.50 Å", "move_over_0.5_Å": "3 O, 4 Zn and 1 In", "bonds_broken": "2 In–O and 2 Zn–O", "bonds_made": "1 In–O and 6 Zn–O"}, "atoms_within_3.5_Å_xyz": "H 0.00 0.00 0.00; O 0.72 -0.54 0.41; O -1.06 1.26 -0.58; Zn 1.91 -0.72 -1.15; In 1.25 1.25 1.79; Ga 0.41 2.04 -1.42; In -1.24 -1.43 1.72; O -0.73 0.90 2.36; O 1.84 1.99 -0.18; O 1.14 0.75 -2.55; O -2.66 -1.42 0.01; In -2.67 0.00 -1.50; Zn -1.96 2.19 0.92; O 1.41 -2.04 -2.43", "H's_wavenumbers_cm⁻¹": [3198, 1158, 1008], "trapped_electrons'_Kohn–Sham_level_eV": {"r²SCAN": -0.46, "HSE06": -0.99, "DD-PBE0": -2.22, "HISS": -1.35}, "formation_energy_eV": {"r²SCAN": 0.07, "HSE06": -0.2, "DD-PBE0": -0.71, "HISS": -0.24}, "of_which_the_images'_correction_in_r²SCAN_eV": 0.06, "relaxed_at_+1,_in_r²SCAN_at_the_lower_cutoff": {"over_the_form_given_at_+1_eV": 0.15, "film's_furthest_atom_from_its_first_place_Å": 2.54}}], "level_(+1/−1)_from_the_conduction_edge_eV": {"r²SCAN": 0.4, "HSE06": 0.17, "DD-PBE0": -0.38, "HISS": 0.0}, "that_level_with_each_form_at_−1_eV": {"searched as H⁻ on metal": {"r²SCAN": 0.84, "HSE06": 0.63, "DD-PBE0": 0.03, "HISS": 0.3}, "searched as a hydroxyl beside two trapped electrons": {"r²SCAN": 0.4, "HSE06": 0.17, "DD-PBE0": -0.38, "HISS": 0.0}}, "stable_charge_at_the_conduction_edge,_before_any_hop": {"r²SCAN": "+1", "HSE06": "+1", "DD-PBE0": "−1", "HISS": "+1"}, "those_methods_agree_on_it": false, "notes": ["At charge +1, it settled outside the places or the bonding that were searched, and the values are for where it went.", "In the first form at −1, relaxing in HSE06 led to another structure, with a move of 1.1 Å, so that has no value.", "In the first form at −1, the film doesn't go back once the defect is undone, but in r²SCAN stays 0.79 eV over where it began.", "In the second form at −1, relaxing in HSE06 led to another structure, with a move of 1.2 Å, so that has no value.", "In the second form at −1, the film doesn't go back once the defect is undone, but in r²SCAN stays 0.14 eV over where it began."], "note_on_the_runs": "A run of rough relaxations has up to four, with the time of all and the steps of the longest.", "run_times": ["rough r²SCAN relaxations of a search, in our DFT code, 31 runs (168 to 169 atoms): 63 to 846 s each on 8 vCPUs (AMD EPYC).", "relaxations with a learned potential, and not DFT, 2 runs (169 atoms): 8 to 9 s each on one shared H100.", "r²SCAN relaxation and single point, in our DFT code, 6 runs (168 to 169 atoms): 246 to 403 s each on 8 vCPUs (AMD EPYC, Intel Xeon).", "single points in HSE06, DD-PBE0, HISS, with the search for lower states, in our DFT code, 3 runs (168 to 169 atoms): 45 to 61 s each on one H200.", "HSE06 relaxation and single point, in our DFT code, 2 runs (169 atoms): 26 to 33 s each on one H200.", "r²SCAN force constants by finite differences, in our DFT code, 3 runs (169 atoms): 330 to 556 s each on 8 vCPUs (AMD EPYC).", "the molecule H₂ in each method, in our DFT code (2 atoms): 55 s on one H200.", "rough r²SCAN relaxations of a search, in our DFT code, 28 runs (168 to 169 atoms): 156 to 1,610 s each on 4 vCPUs (AMD EPYC, Intel Xeon).", "single points in HSE06, DD-PBE0, HISS, with the search for lower states, in our DFT code (169 atoms): 52 s on one H100.", "HSE06 relaxation and single point, in our DFT code, 2 runs (168 to 169 atoms): 25 to 37 s each on one H100.", "single points in r²SCAN, HSE06, DD-PBE0, HISS, with the search for lower states, in our DFT code (168 atoms): 139 s on one H200.", "single points in HSE06, with the search for lower states, in our DFT code (168 atoms): 41 s on one H200."]}